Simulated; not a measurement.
{"material": "Rh(001) on SnO₂-ended BaSnO₃(001) (cubic perovskite structure)", "family": "metal films on oxides and halides", "design": {"metal": "Rh(001)", "substrate": "BaSnO3(001):SnO2"}, "interface": "Rh(001) on SnO₂-ended BaSnO₃(001) (cubic perovskite structure)", "metal_structure": "fcc", "model": "A clean film on a clean face, at 0 K. It is strained to a common cell with at least six of its atoms to a layer, and never to a smaller one or a multiple of that, even where the two lattices match, so it usually meets the face at many different sites. The work of adhesion is the work to part them, or twice the metal's surface energy if that is less. The contact angle follows from it by the Young–Dupré equation.", "method": "r²SCAN+rVV10 with PAW at 450 eV, in the DFT code. The learned potential PET-MAD searched for the face's reconstruction and the film's placing, and DFT relaxed the lowest that it found, with the ceramic's lower half held and the film's outer layers rigid. There is no dipole correction. Each material's crystal and surface energy, and an insulator's band edges, were calculated once beforehand, and aren't among this design's timed runs.", "check_against_measurements": {"summary": "The work of adhesion was compared with published wetting, mostly read at second hand (Harding 1970, Ogino 1973, Li 1992, Gladkikh 2015, and others). Nearly all is of liquid drops, whose works were divided by 0.78, the median ratio of the liquids' measured tensions to the calculated surface energies. On 46 pairs, changes were 0.73 J/m² off, against 0.84 for predicting none, but changes of substrate alone were no better than predicting none, and Fe, Co and Ni on silica came out about 1 J/m² too low. So the least change is supported only for a change of metal. A single contact angle, fitted to all pairs, does better, at 0.60. Pairs that reacted in the laboratory were left out, though some are allowed here, such as Ti on MgO. The angle was not scored, and the height and the barrier are unchecked. Three pairs that were found later, on Y₂O₃ and BaTiO₃, were missed by 0.4 to 0.6 J/m², and leave those figures nearly as they are. Only 16 of the listed crystals were compared, so the rest are unchecked, as are films of Sb, Bi and compounds.", "properties": {"work of adhesion": {"bar": "missed, with an error in a change of 0.73 J/m² where at most 0.45 was allowed, and 73% of signs right where 80% were needed", "least_change_taken_as_resolved": "0.8 J/m²"}}, "failed": {"a work of adhesion's change between two substrates": "an error in a change of 0.68 J/m², against a bar of 0.45 and 0.60 for predicting no change"}}, "known_limit": "The work to part is the strained film's, while the metal's surface energy is the unstrained one. The contact angle, the cap on the work of adhesion and any interface energy therefore mix the two, and may be biased where the strain changes the film's area by over 5%, as it does in this cell. The size of that bias wasn't calculated.", "warnings": ["A barrier below about 1 eV may be no barrier at all, since r²SCAN's Fermi level stops near its own conduction edge, which lies up to 0.8 eV below HSE06's."], "work_of_adhesion_J_per_m2": 2.21, "work_to_part_J_per_m2": 2.21, "work_to_part_before_sides_relax_J_per_m2": 2.83, "work_to_part_by_PET_MAD_J_per_m2": 1.66, "given_back_as_sides_relax_J_per_m2": {"film": 0.08, "ceramic": 0.54}, "contact_angle_degrees": 106, "metal_surface_energy_J_per_m2": 3.08, "ceramic_surface_energy_mean_of_both_faces_J_per_m2": 1.4, "first_layer_above_highest_ceramic_atom_angstrom": 2.07, "first_layer_to_nearest_ceramic_atom": {"Rh–Ba": {"least_angstrom": 4.37, "mean_angstrom": 4.74, "film_atoms": 9, "film_atoms_near_the_least": 5, "near_means_within_angstrom": 0.35}, "Rh–O": {"least_angstrom": 2.09, "mean_angstrom": 2.69, "film_atoms": 9, "film_atoms_near_the_least": 4, "near_means_within_angstrom": 0.35}, "Rh–Sn": {"least_angstrom": 2.61, "mean_angstrom": 2.99, "film_atoms": 9, "film_atoms_near_the_least": 4, "near_means_within_angstrom": 0.35}}, "in_the_top_angstrom_of_a_cell_of_the_bare_face": "2 O and 1 Sn", "area_angstrom2": 67.8, "film_principal_strains": [0.025, 0.025], "angle_as_laid_between_film_shortest_in_plane_bond_and_face_shortest_repeat_degrees": 0.0, "k_mesh": [3, 3, 1], "electron_barrier_with_HSE06_edges_eV": 0.53, "ceramic_HSE06_gap_on_its_mesh_eV": 2.64, "barrier_range_over_the_middle_atoms_eV": 0.41, "barrier_definition": "The bulk's HSE06 conduction edge, lined up on the electrostatic potential at the slab's middle atoms, less the slab's r²SCAN+rVV10 Fermi level. The range is the span of those atoms' line-ups. That span is between single sites of a thin, relaxed slab, and isn't the mean's error. In 173 test designs the innermost atoms alone moved the mean by at most about 0.25 eV.", "bulk_HSE06_and_r2SCAN_edges_seconds_on_16_CPUs": 5, "structure_relaxed_by_PET_MAD": {"cell_angstrom": [[8.237, 0.0, 0.0], [0.0, 8.237, 0.0], [0.0, 0.0, 25.118]], "elements": ["Ba", "Ba", "Ba", "Ba", "O", "O", "O", "O", "Sn", "Sn", "Sn", "Sn", "O", "O", "O", "O", "O", "O", "O", "O", "Ba", "Ba", "Ba", "Ba", "O", "O", "O", "O", "Sn", "Sn", "Sn", "Sn", "O", "O", "O", "O", "O", "O", "O", "O", "Rh", "Rh", "Rh", "Rh", "Rh", "Rh", "Rh", "Rh", "Rh", "Rh", "Rh", "Rh", "Rh", "Rh", "Rh", "Rh", "Rh", "Rh", "Rh", "Rh", "Rh", "Rh", "Rh", "Rh", "Rh", "Rh", "Rh", "Rh", "Rh", "Rh", "Rh", "Rh", "Rh", "Rh", "Rh", "Rh"], "positions_angstrom": [[0.0, 8.236, 5.596], [0.0, 4.118, 5.596], [4.118, 8.236, 5.596], [4.118, 4.118, 5.596], [2.059, 2.06, 5.5], [2.059, 6.178, 5.5], [6.178, 2.06, 5.5], [6.178, 6.178, 5.5], [2.059, 2.059, 7.538], [2.059, 6.177, 7.538], [6.177, 2.059, 7.538], [6.177, 6.177, 7.538], [0.0, 2.059, 7.538], [0.0, 6.177, 7.538], [4.118, 2.059, 7.538], [4.118, 6.177, 7.538], [2.059, 0.0, 7.538], [2.059, 4.118, 7.538], [6.177, 0.0, 7.538], [6.177, 4.118, 7.538], [-0.001, -0.0, 9.557], [0.002, 4.117, 9.575], [4.119, -0.003, 9.589], [4.12, 4.116, 9.619], [2.2, 2.203, 9.656], [2.202, 6.034, 9.655], [6.04, 2.202, 9.657], [6.035, 6.035, 9.656], [1.991, 1.987, 11.685], [1.988, 6.249, 11.685], [6.253, 1.988, 11.686], [6.253, 6.247, 11.685], [0.003, 2.101, 11.307], [0.002, 6.139, 11.301], [4.123, 1.995, 11.994], [4.123, 6.242, 11.983], [2.071, -0.0, 11.297], [2.041, 4.116, 11.996], [6.167, -0.001, 11.302], [6.194, 4.117, 12.014], [9.654, 9.594, 14.163], [9.654, 6.828, 14.172], [9.666, 12.333, 13.991], [6.885, 9.595, 14.154], [6.886, 6.826, 14.162], [6.877, 12.332, 13.993], [12.386, 9.608, 13.986], [12.386, 6.813, 13.987], [12.391, 12.33, 14.053], [11.025, 10.972, 15.882], [11.064, 8.214, 15.851], [11.03, 5.452, 15.886], [8.266, 11.002, 15.845], [8.267, 8.213, 15.937], [8.267, 5.418, 15.852], [5.51, 10.969, 15.882], [5.479, 8.214, 15.846], [5.508, 5.456, 15.884], [9.641, 9.583, 17.724], [9.641, 6.838, 17.724], [9.641, 12.329, 17.724], [6.896, 9.583, 17.724], [6.896, 6.838, 17.724], [6.896, 12.329, 17.724], [12.387, 9.583, 17.724], [12.387, 6.838, 17.724], [12.387, 12.329, 17.724], [11.014, 10.956, 19.618], [11.014, 8.21, 19.618], [11.014, 5.465, 19.618], [8.268, 10.956, 19.618], [8.268, 8.21, 19.618], [8.268, 5.465, 19.618], [5.523, 10.956, 19.618], [5.523, 8.21, 19.618], [5.523, 5.465, 19.618]]}, "structure_relaxed_by_DFT": {"cell_angstrom": [[8.237, 0.0, 0.0], [0.0, 8.237, 0.0], [0.0, 0.0, 25.118]], "elements": ["Ba", "Ba", "Ba", "Ba", "O", "O", "O", "O", "Sn", "Sn", "Sn", "Sn", "O", "O", "O", "O", "O", "O", "O", "O", "Ba", "Ba", "Ba", "Ba", "O", "O", "O", "O", "Sn", "Sn", "Sn", "Sn", "O", "O", "O", "O", "O", "O", "O", "O", "Rh", "Rh", "Rh", "Rh", "Rh", "Rh", "Rh", "Rh", "Rh", "Rh", "Rh", "Rh", "Rh", "Rh", "Rh", "Rh", "Rh", "Rh", "Rh", "Rh", "Rh", "Rh", "Rh", "Rh", "Rh", "Rh", "Rh", "Rh", "Rh", "Rh", "Rh", "Rh", "Rh", "Rh", "Rh", "Rh"], "positions_angstrom": [[0.0, 8.236, 5.596], [0.0, 4.118, 5.596], [4.118, 8.236, 5.596], [4.118, 4.118, 5.596], [2.059, 2.06, 5.5], [2.059, 6.178, 5.5], [6.178, 2.06, 5.5], [6.178, 6.178, 5.5], [2.059, 2.059, 7.538], [2.059, 6.177, 7.538], [6.177, 2.059, 7.538], [6.177, 6.177, 7.538], [0.0, 2.059, 7.538], [0.0, 6.177, 7.538], [4.118, 2.059, 7.538], [4.118, 6.177, 7.538], [2.059, 0.0, 7.538], [2.059, 4.118, 7.538], [6.177, 0.0, 7.538], [6.177, 4.118, 7.538], [0.001, -0.001, 9.546], [0.001, 4.118, 9.584], [4.118, -0.001, 9.587], [4.118, 4.119, 9.638], [2.202, 2.198, 9.632], [2.199, 6.038, 9.632], [6.036, 2.201, 9.632], [6.038, 6.034, 9.632], [1.987, 1.987, 11.666], [1.988, 6.248, 11.666], [6.25, 1.986, 11.665], [6.25, 6.249, 11.666], [0.0, 2.079, 11.277], [0.0, 6.156, 11.279], [4.121, 2.034, 11.96], [4.121, 6.202, 11.947], [2.074, -0.001, 11.278], [2.046, 4.116, 11.949], [6.165, -0.001, 11.276], [6.191, 4.116, 11.966], [9.659, 9.607, 14.142], [9.659, 6.82, 14.149], [9.65, 12.336, 13.94], [6.872, 9.608, 14.133], [6.872, 6.82, 14.14], [6.88, 12.336, 13.94], [12.379, 9.599, 13.939], [12.379, 6.828, 13.939], [12.384, 12.332, 14.004], [11.03, 10.98, 15.848], [11.063, 8.215, 15.816], [11.033, 5.446, 15.848], [8.264, 11.008, 15.811], [8.263, 8.215, 15.87], [8.264, 5.416, 15.816], [5.501, 10.978, 15.847], [5.471, 8.215, 15.81], [5.499, 5.449, 15.848], [9.639, 9.586, 17.683], [9.639, 6.84, 17.683], [9.639, 12.331, 17.683], [6.893, 9.586, 17.683], [6.893, 6.84, 17.683], [6.893, 12.331, 17.683], [12.384, 9.586, 17.683], [12.384, 6.84, 17.683], [12.384, 12.331, 17.683], [11.012, 10.959, 19.577], [11.012, 8.213, 19.577], [11.012, 5.468, 19.577], [8.266, 10.959, 19.577], [8.266, 8.213, 19.577], [8.266, 5.468, 19.577], [5.521, 10.959, 19.577], [5.521, 8.213, 19.577], [5.521, 5.468, 19.577]]}, "notes_on_the_results": {"warnings": ["The ceramic's top, from which the height is taken, is at its highest O, and 0.31 Å above the bare face's. Of the atoms in its outer 1 Å, 4 of 8 O have risen by 0.29 to 0.31 Å and 4 of 8 O have sunk by 0.38 Å. The rest have kept their heights within 0.1 Å."]}, "run_times": ["search of a film's placings with PET-MAD (76 atoms): 52 s on 16 vCPUs (AMD EPYC).", "r²SCAN+rVV10 relaxation of a slab, 5 runs (36 to 76 atoms): 34 to 264 s each on 16 vCPUs (AMD EPYC, Intel Xeon).", "r²SCAN+rVV10 levels of a slab (76 atoms): 40 s on 16 vCPUs (AMD EPYC)."]}